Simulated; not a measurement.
{"formula": "Mg2PdSn2", "space_group": "C2/m", "property": "orbital make-up of the electronic states", "method": {"name": "r²SCAN, with Löwdin's projections of the states", "program": "our DFT code", "known_error": "In our tests on 61 crystals, our DFT code and VASP agreed within 0.05 eV on a centre and 1 point on a share nine times in ten, but another choice of orbitals often changes a share by 10 to 60% of itself, and typically moves a centre by 0.1 eV, or by 0.3 for an early metal's d and 0.7 for a metal's p."}, "notes": ["Our DFT code projects the states on free atoms' orbitals, made orthogonal by Löwdin's method, and our own script averages over energy, so counts and shares are approximate.", "A shell's centre is the mean energy of the middle 80% of its filled states, over all its element's atoms, and its marks are the means around their 10% and 90% points. Its count includes its share of the bonds, so a formally empty shell has one too.", "Energies are from the Fermi level, and states are counted down to −12 eV, or −17 for Sn 5s and Sn 5p. A shell may have gaps between its marks, so its centre is a mean and needn't be a level. Weight in a distant band can pull a mark far out, and the centre too.", "Densities of states are of both spins, and are converged to about 5%, except beside narrow peaks and in dips. Those at the Fermi level are averaged over about 0.1 eV, so beside a steep edge they take in its tail.", "The rest of the states lies in shells that aren't named, such as most elements' outer s, or in no orbital, as between the atoms. Most metals' empty p shells aren't projected on, so their neighbours' counts and shares take in part of that weight.", "These states are calculated without spin–orbit coupling, which would split Sn 5p.", "The remaining notes are on the crystal's structure and ground state.", "r²SCAN puts grey tin, the reference for Sn, about 0.1 eV per atom too far below white tin, the metal (against the real difference in Mehl et al., arXiv:2010.07168). So a metal's formation energy can be about 0.1 eV too high for each Sn atom, as our fit to measured intermetallics also finds, with a wide scatter. That changes its energy above the hull only where elemental Sn is a competing phase."], "caution": "The crystal's structure or ground state is in some doubt; see the notes after the results.", "structure": {"cell": {"a": 9.928, "b": 4.199, "c": 10.651, "beta": 98.69}, "sites": [["Mg", "4i", 0.0918, 0, 0.1909], ["Mg", "4i", 0.4059, 0, 0.3432], ["Pd", "4i", 0.1938, 0, 0.8105], ["Sn", "4i", 0.3019, 0, 0.593], ["Sn", "4i", 0.3659, 0, 0.0435]], "relaxed_in": "r²SCAN", "starting_structure": "a calculated one from the Alexandria database"}, "values": {"filled_shells": {"Pd 4d": {"electrons_per_atom": 9.5, "centre_eV": -3.67, "lower_mark_eV": -4.7, "upper_mark_eV": -2.4}, "Sn 5s": {"electrons_per_atom": 1.5, "centre_eV": -7.6, "lower_mark_eV": -9.9, "upper_mark_eV": -2.6}, "Sn 5p": {"electrons_per_atom": 3.3, "centre_eV": -3.03, "lower_mark_eV": -6.6, "upper_mark_eV": -0.7}}, "states_at_the_fermi_level_per_eV_per_atom": 0.27, "mean_states_per_eV_per_atom_in_ranges_from_the_fermi_level": {"−1.5 to 0 eV": 0.37, "−0.3 to 0 eV": 0.31, "0 to 0.3 eV": 0.21, "0 to 1.5 eV": 0.28}, "shares_at_the_fermi_level_percent": {"Sn 5p": 52, "Pd 4d": 12, "Sn 5s": 7, "the rest": 29}, "states_at_the_fermi_level_per_eV_per_atom_of_its_element": {"Pd 4d": 0.16, "Sn 5s": 0.045, "Sn 5p": 0.35}}, "ground_state": {"method": "r²SCAN", "program": "our DFT code", "energy_above_hull_meV_per_atom": 31, "magnetic_order": "none"}, "notes_on_the_results": {"notes": ["Within 1.5 eV of the Fermi level the density of states, per eV and atom and averaged over about 0.1 eV, is highest (0.46) at −1.45 eV. Within 1.5 eV of the Fermi level it is lowest (0.19) at +0.25 eV.", "The remaining notes are on the crystal's structure and ground state.", "The crystal's relaxation began in space group P-1 with 10 atoms in the primitive cell, and ended within 0.03 Å of the higher symmetry of space group C2/m.", "Another structure of this formula, one built by analogy with a form of Li₂PdSn₂, in space group I4_1/amd, lies 11 meV per atom below the crystal."]}, "run_times": {"this_property": ["Our DFT code, r²SCAN single point with density of states (10 atoms, 252 k-points, 1,666-point k-mesh for the density of states): 87 s on 16 vCPUs (Intel Xeon)."]}}